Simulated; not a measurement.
{"formula": "Pt3As2", "space_group": "Ibam", "property": "relaxed structure and formation energy", "method": {"name": "r²SCAN", "program": "our DFT code", "known_error": "On compounds other than oxides and halides in our tests, it missed measured formation enthalpies by 0.06 eV per atom and volumes by 1.6% on average. Its competing phases and elements may have used any of our builds. Put on one zero, their energies agreed within 0.13 meV per atom in nine of ten, but about one magnetic run in fifty ended in another state."}, "notes": ["A learned potential took the relaxation's first steps, and DFT finished it. No distortion of lower symmetry was looked for, except any that an order of spins or orbitals brings, so the crystal may be unstable against one.", "The values with spin–orbit coupling rest on a further run, with no atom moved. All the others leave it out. In our tests on six compounds, our DFT code and VASP differed by 0.01 eV per atom on average in the coupling's effect on the formation energy.", "The hull is built from a list of measured and predicted phases of these elements, in the same method. Most of those were relaxed by a learned potential and then loosely by DFT, which in a few left the potential's cell as it was.", "In our tests the cohesive energies of 22 transition metals missed by 0.4 eV per atom on average, and a compound carries its elements' errors in proportion.", "The states at the Fermi level are averaged over about 0.1 eV.", "A label such as Pt1 counts that element's sites, in the structure's order.", "The formation energy is relative to fcc Pt and black As (not its usual form).", "Our list of phases has no other structure of this formula, so none was compared."], "values": {"formation_energy_eV_per_atom": -0.307, "energy_above_hull_meV_per_atom": 59, "cohesive_energy_eV_per_atom": 4.86, "band_gap_eV": 0.0, "states_at_fermi_level_per_eV_per_atom": 0.26, "unenhanced_sommerfeld_coefficient_mJ_per_K2_per_mol_of_atoms": 0.62, "density_g_per_cm3": 14.46, "volume_Å3_per_atom": 16.89, "magnetic_order": "none", "formation_energy_with_spin_orbit_eV_per_atom": -0.271, "band_gap_with_spin_orbit_eV": 0.0, "states_at_fermi_level_with_spin_orbit_per_eV_per_atom": 0.28, "dimensions_of_bonding": 3, "is_polar": false, "nearest_neighbours_Å": {"Pt–As": 2.39}, "neighbours": {"Pt1": "4 As at 2.53 Å and 6 Pt (2 at 2.61 and 4 at 2.98 Å) [PtAs₄ tetrahedron, angles 99 to 118°]", "Pt2": "5 As (2 at 2.39 to 2.50 and 3 at 2.82 to 3.03 Å, the nearest two 97° apart) and 5 Pt (1 at 2.81, 2 at 2.96 and 2 at 2.98 Å)", "As": "7 Pt at 2.39 to 3.03 Å"}, "lowest_mixture_of_other_formulas": [{"formula": "Pt5As2", "space_group": "C2/c", "share_of_atoms": 0.7, "formation_energy_eV_per_atom": -0.269, "structure_is_by_analogy": true}, {"formula": "PtAs2", "space_group": "Pa-3", "share_of_atoms": 0.3, "formation_energy_eV_per_atom": -0.592, "structure_is_from": "the Materials Project"}], "energy_above_that_mixture_meV_per_atom": 59}, "structure": {"cell": {"a": 6.147, "b": 10.527, "c": 5.219}, "sites": [["Pt", "4a", 0, 0, 0.25], ["Pt", "8j", 0.1128, 0.3838, 0], ["As", "8j", 0.2292, 0.1559, 0]], "relaxed_in": "r²SCAN", "before_relaxation": {"source": "a guess, made by putting other elements into another crystal's structure, and relaxing or resizing it with learned potentials", "space_group": "Ibam", "cell": {"a": 6.071, "b": 10.668, "c": 5.233}, "sites": [["Pt", "4a", 0, 0, 0.25], ["Pt", "8j", 0.1121, 0.3838, 0], ["As", "8j", 0.2243, 0.1589, 0]]}}, "notes_on_the_results": {"notes": ["Through its 4 As, Pt1 shares edges with 6 Pt, and corners with 12 Pt (Pt–As–Pt 116 to 125°). Through its 5 As, Pt2 shares edges with 9 Pt, and corners with 12 Pt (Pt–As–Pt 116 to 178°).", "The relaxed crystal is itself among the listed phases, one built by analogy with a form of Pt₃Sb₂.", "No lower state came from starting with parallel spins.", "Its electrons could fill whole bands, but these overlap the next by at least 1.16 eV."]}, "run_times": {"relaxation_and_ground_state": ["The learned potential PET-MAD, first guess at the structure, which DFT may not use (10 atoms): 16 s on 4 vCPUs (AMD EPYC).", "Our DFT code, r²SCAN single point, 5 runs (10 atoms): from 10 s (240 k-points, light settings) to 24 s (576 k-points) on 4 vCPUs (AMD EPYC), summing to 90 s.", "Our DFT code, r²SCAN relaxation (10 atoms, 240 k-points, 6 steps): 13 s on 16 vCPUs (AMD EPYC).", "Our DFT code, r²SCAN single point with band energies (10 atoms, 256 k-points, bands at 210 k-points): 11 s on 16 vCPUs (AMD EPYC).", "Our DFT code, r²SCAN single point with density of states (10 atoms, 135 k-points, 1,080-point k-mesh for the density of states): 10 s on 16 vCPUs (AMD EPYC).", "Our DFT code, r²SCAN+SOC single point with density of states (10 atoms, 135 k-points, 1,080-point k-mesh for the density of states): 23 s on 16 vCPUs (AMD EPYC).", "Together these used 22 vCPU-minutes."]}}